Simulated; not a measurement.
{"subject": "a clean grain boundary", "material": "Rh (fcc)", "boundary": "Σ3 (22-1)/(001)[1-10] asymmetric tilt boundary", "method": "Plane-wave PAW DFT in our DFT code, at 0 K, without vibrations or spin–orbit coupling. The cell is a periodic bicrystal of 39 atoms, with two equivalent boundaries about 13 Å apart. r²SCAN relaxed its atoms (to 0.01 eV/Å, from a shaken start in place of the program's test for saddles) and its third vector, with the other two held at r²SCAN's bulk lattice. The boundary's energy is the bicrystal's excess over the perfect crystal, on the same k-points in the plane. The work of separation is the energy to part one boundary into two faces in the same repeat, so it has no plastic work and no larger reconstruction. The faces are as the cut leaves them, and may keep part of the boundary. r²SCAN relaxed the faces on a coarser mesh, and their energy is on the bicrystal's. The values in PBEsol and RPBE are single points on r²SCAN's structures, scaled evenly to each method's own bulk volume. The bicrystal's mesh has 156 k-points, a Gaussian smearing of 0.15 eV is extrapolated to none, and the smooth cutoff's middle is 450 eV in r²SCAN, 450 eV in PBEsol and 450 eV in RPBE. The search for lower electronic states was on for these energies.", "search": "Potentials only proposed the structures. 1,447 trials, many with annealing, varied the grains' slide and the boundary's number of atoms, in repeats of up to 3 coincidence cells. Most ran on the learned potential NEP89, and the learned potential PET-MAD ranked the best. The first two searches, which were independent, ended on the same energy. r²SCAN relaxed 2 candidates, and this is the lowest that ended soundly, or the simplest within 0.003 J/m² plus 0.7% of it. The cut is the weakest that the potential found among 21 flat and wavy ones, with the two weakest compared in r²SCAN.", "lab_check": "This sort missed its lab check, of clean boundaries in metals. The median of three of our higher-energy boundaries stood for a polycrystal. The energies were measured hot, and ours are at 0 K. Works of separation are unchecked.", "our_tests": "These are of samples from all our crystals. Of 62 boundaries searched again, about three times as long and from other seeds, 4 fell by 3 to 5% in energy and no other by over 1%. In 30, grains 1.7 times as thick changed the energy by 1.3% on average (at most 6.5%), and the excess volume by 0.03 Å (10% of its mean). Relaxing 13 again, with no symmetry and the program's own tolerances and test for saddles, left 12 within 0.5%, while one grain of the other transformed. On six, VASP's r²SCAN was within 3% of our DFT code's in the work of separation, and in the energy within 4%, or 0.003 J/m² for a twin of 0.02.", "geometry": {"disorientation_deg": 60.0, "lower_grain's_directions": {"x": "[1-10]", "y": "[-1-1-4]"}, "r²SCAN_lattice_constants_A": [3.801, 3.801, 3.801], "in_series": ["the misorientation of the (111) twin, on other planes through [1-10], at 54.7° (the plane's inclination to (111))"]}, "boundary_energy_J_m2": {"r²SCAN": 1.166, "PBEsol": 1.275, "RPBE": 1.043}, "work_of_separation_J_m2": {"r²SCAN": 3.99, "PBEsol": 4.3, "RPBE": 3.14}, "agreement": "The methods agree on the sign of the boundary's energy, and span 20% of r²SCAN's value. The methods agree on the sign of the work of separation, and span 29% of r²SCAN's value.", "r²SCAN_form": {"about": "A bond joins atoms within 3.24 Å. An atom is disturbed if its nearest shells, of twelve or more atoms, lie, as a root mean square, over a tenth of the shortest bond from their places in either grain. A hole's radius is the distance from its middle to the nearest nucleus. Counts are for one boundary.", "excess_volume_A3_per_A2": 0.22, "repeat_in_coincidence_cells": 1, "repeat's_area_A2": 21.7, "the_boundary's_plane_is": "no mirror or glide plane", "disturbed_atoms_per_nm2": 32.3, "net_bonds_missing_per_nm2": 18.5, "bonds_cut_in_separation_per_nm2": 36.9, "shortest_distances_A": {"bicrystal": {"Rh–Rh": 2.57}, "bulk": {"Rh–Rh": 2.69}}, "roomiest_hole's_radius_A": {"bicrystal": 2.03, "bulk": 1.9}}, "r²SCAN_sites": {"about": "The 11 most disturbed of the boundary's unlike sites, and then the bulk's.", "columns": ["element", "height_over_the_boundary_A", "in_each_repeat", "bonds", "shortest_bond_A", "mean_bond_A", "voronoi_volume_A3", "bader_charge_e"], "rows": [["Rh", 1.15, 1, 11, 2.59, 2.71, 14.7, 0.0], ["Rh", 1.43, 1, 11, 2.58, 2.64, 13.6, -0.01], ["Rh", -0.44, 1, 11, 2.57, 2.64, 13.5, -0.03], ["Rh", -0.92, 1, 11, 2.58, 2.67, 14.0, 0.01], ["Rh", -1.23, 1, 11, 2.68, 2.76, 15.6, -0.01], ["Rh", -2.21, 1, 11, 2.61, 2.67, 14.1, -0.02], ["Rh", 1.15, 1, 10, 2.59, 2.69, 15.0, 0.01], ["Rh", -3.36, 1, 12, 2.62, 2.72, 14.1, 0.01], ["Rh", -4.09, 1, 12, 2.64, 2.7, 13.8, -0.01], ["Rh", 3.15, 1, 12, 2.59, 2.68, 13.6, 0.0], ["Rh", 3.13, 1, 12, 2.61, 2.69, 13.7, 0.03], ["Rh", "bulk", null, 12, 2.69, 2.69, 13.7, 0.0]]}, "r²SCAN_other_forms": [{"repeat_in_coincidence_cells": 1, "boundary_energy_J_m2": 1.31, "excess_volume_A3_per_A2": 0.21}], "r²SCAN_structure": {"about": "The relaxed bicrystal, in Cartesian Å. One boundary lies at z = 12.57, and the other at about -1.", "cell": [[2.687, 0.0, 0.0], [0.0, 8.062, 0.0], [-1.344, 1.782, 25.135]], "atoms": ["Rh 0.00 4.04 0.32", "Rh 1.34 1.74 0.63", "Rh 0.00 7.71 1.61", "Rh 1.34 5.37 2.22", "Rh 0.00 3.09 2.76", "Rh 1.34 0.93 3.49", "Rh 0.00 6.72 4.08", "Rh 1.34 4.44 4.68", "Rh 0.00 2.26 5.40", "Rh 1.34 8.06 5.98", "Rh 0.00 5.80 6.57", "Rh 1.34 3.62 7.29", "Rh 0.00 1.34 7.88", "Rh 1.34 7.13 8.48", "Rh 0.00 4.98 9.21", "Rh 1.34 2.69 9.75", "Rh 0.00 8.42 10.36", "Rh 1.34 6.32 11.34", "Rh 0.00 4.02 11.65", "Rh 1.34 1.72 12.13", "Rh 0.00 5.61 13.71", "Rh 0.00 8.21 13.72", "Rh 0.00 2.94 13.99", "Rh 1.34 6.94 15.68", "Rh 1.34 1.50 15.70", "Rh 1.34 4.33 15.72", "Rh 0.00 2.90 17.55", "Rh 0.00 8.27 17.61", "Rh 0.00 5.62 17.63", "Rh 1.34 4.23 19.47", "Rh 1.34 1.58 19.49", "Rh 1.34 6.94 19.55", "Rh 0.00 5.51 21.39", "Rh 0.00 8.34 21.40", "Rh 0.00 2.91 21.43", "Rh 1.34 6.91 23.11", "Rh 1.34 9.70 23.38", "Rh 1.34 4.23 23.39", "Rh 0.00 8.13 24.97"]}, "notes_on_the_results": {"doubts": ["In r²SCAN the cleaved cell is spin-polarised."]}, "run_times": ["search for the boundary's low forms, on the learned potential NEP89 (in LAMMPS) and the learned potential PET-MAD, 2 runs: 286 to 326 s each on 16 vCPUs (AMD EPYC).", "r²SCAN relaxation of the bulk, in our DFT code (1 atoms): 15 s on 16 vCPUs (AMD EPYC).", "r²SCAN relaxation of one form of the boundary, with single points of it and of the perfect crystal, in our DFT code, 2 runs (39 to 42 atoms): 140 to 149 s each on 16 vCPUs (AMD EPYC).", "r²SCAN single points of the bicrystal and the perfect crystal, in our DFT code, 2 runs (21 to 39 atoms): 1,007 to 1,062 s each on 16 vCPUs (AMD EPYC).", "search for the weakest cut, on the learned potential PET-MAD (39 atoms): 52 s on 16 vCPUs (AMD EPYC).", "r²SCAN relaxation and single point of the cleaved cell, in our DFT code, 2 runs (39 atoms): 477 to 513 s each on 16 vCPUs (AMD EPYC).", "PBEsol relaxation of the bulk, in our DFT code (1 atoms): 12 s on 16 vCPUs (AMD EPYC).", "PBEsol single points of the bicrystal and the perfect crystal, in our DFT code (39 atoms): 480 s on 16 vCPUs (AMD EPYC).", "PBEsol single point of the cleaved cell, in our DFT code (39 atoms): 199 s on 16 vCPUs (Intel Xeon).", "RPBE relaxation of the bulk, in our DFT code (1 atoms): 13 s on 16 vCPUs (AMD EPYC).", "RPBE single points of the bicrystal and the perfect crystal, in our DFT code (39 atoms): 548 s on 16 vCPUs (AMD EPYC).", "RPBE single point of the cleaved cell, in our DFT code (39 atoms): 145 s on 16 vCPUs (AMD EPYC)."]}